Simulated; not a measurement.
{"formula": "Cu2MnSnTe4", "space_group": "I-42m", "property": "electric field gradients and quadrupole couplings", "method": {"name": "r²SCAN+rVV10", "program": "dft", "known_error": "In our tests on 74 crystals, none a known magnet or with a U, 83 quadrupole couplings lay typically 10% from the measured ones, but small ones can be far off, and in four salts with nearly degenerate d orbitals Fe's Mössbauer splittings were mostly 1.6 to 3 times too large."}, "notes": ["The gradients are for atoms at rest. Vzz is the tensor's principal value of largest size. A coupling is the size of eQVzz/h, for the isotope's tabulated quadrupole moment Q (Stone, IAEA, INDC(NDS)-0833, 2021).", "Spin–orbit coupling is left out, which can move the gradients at and beside Sn and Te. In our tests it moved some heavy elements' by next to nothing, and Bi's in Bi₂Se₃ by over half.", "The gradients are those of the magnetic state, whose order, uneven filling of the orbitals or slight distortion can give a site a gradient or an asymmetry that the structure's symmetry forbids. Where it makes a site's atoms differ, the largest is given. An NQR line leaves out the hyperfine field of that order, which would split it.", "The remaining notes are on the crystal's structure and ground state.", "The ground state's band edges weren't searched for again with spin–orbit coupling, so its gap with that may be too wide. The ground state's two gaps alone don't show whether spin–orbit coupling has inverted the bands.", "r²SCAN+rVV10 can choose the wrong magnetic order, or give one to a crystal that really has none."], "caution": "The crystal's structure or ground state is in some doubt; see the notes after the results.", "values": {"sites": {"Cu": {"Vzz_1e21_V_per_m2": -0.5, "asymmetry": 0.01, "Vzz_axis": "along c", "isotope": "63Cu", "quadrupole_coupling_size_MHz": 2.66, "highest_NQR_line_MHz": 1.33}, "Mn": {"Vzz_1e21_V_per_m2": -0.33, "asymmetry": 0.05, "isotope": "55Mn", "quadrupole_coupling_size_MHz": 2.65, "highest_NQR_line_MHz": 0.794}, "Sn": {"Vzz_1e21_V_per_m2": -0.47, "asymmetry": 0.35}, "Te": {"Vzz_1e21_V_per_m2": 41.3, "asymmetry": 0.04}}}, "structure": {"cell": {"a": 6.143, "c": 12.247}, "sites": [["Cu", "4d", 0, 0.5, 0.25], ["Mn", "2a", 0, 0, 0], ["Sn", "2b", 0, 0, 0.5], ["Te", "8i", 0.2443, 0.2443, 0.1387]], "relaxed_in": "r²SCAN+rVV10", "starting_structure": "a calculated one from the Materials Project"}, "ground_state": {"method": "r²SCAN+rVV10", "program": "dft", "energy_above_hull_meV_per_atom": 23, "magnetic_order": "antiferromagnetic"}, "notes_on_the_results": {"notes": ["By Löwdin's projections, Cu's d orbitals hold 9.83 electrons, and dxy + dx²−y² − (dxz + dyz)/2 − dz² is −0.03, with z along the axis of Vzz. These counts move charge from anions to cations, so they compare only between sites with like neighbours, and to about 0.03 electron. A positive imbalance makes Vzz more positive, but uneven p orbitals, which aren't counted, often outweigh it.", "The remaining notes are on the crystal's structure and ground state.", "Calculated moments can open a gap as narrow as this crystal's in one that is really a metal, as r²SCAN's do in TaSe₂, though a real gap may also be wider."]}, "run_times": {"this_property": ["r²SCAN+rVV10 single point with electric field gradients (16 atoms, 256 k-points, spin-polarised): 2.2 min on 16 vCPUs (AMD EPYC).", "r²SCAN+rVV10 single point (16 atoms, 256 k-points, spin-polarised): 2.6 min on 16 vCPUs (AMD EPYC).", "Together these used 76 vCPU-minutes."]}}